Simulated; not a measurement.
{"formula": "Hf2Nb3Ru", "space_group": "P6_3/mmc", "property": "relaxed structure and formation energy", "method": {"name": "r²SCAN", "program": "dft", "known_error": "On alloys and other crystals with few anions or none in our tests, it missed measured formation enthalpies by 0.05 eV per atom and volumes by 1.5% on average. Its competing phases and elements may have used any of our builds. Put on one zero, their energies agreed within 0.13 meV per atom in nine of ten, but about one magnetic run in fifty ended in another state."}, "notes": ["A learned potential took the relaxation's first steps, and DFT finished it. No distortion of lower symmetry was looked for, except any that an order of spins or orbitals brings, so the crystal may be unstable against one.", "The values with spin–orbit coupling rest on a further run, with no atom moved. All the others leave it out.", "The hull is built from a list of measured and predicted phases of these elements, in the same method. Most of those were relaxed by a learned potential and then loosely by DFT, which in a few left the potential's cell as it was.", "In our tests the cohesive energies of 22 transition metals missed by 0.4 eV per atom on average, and a compound carries its elements' errors in proportion.", "The states at the Fermi level are averaged over about 0.1 eV.", "The formation energy is relative to hcp Hf, bcc Nb and hcp Ru.", "Our list of phases has no other structure of this formula, so none was compared."], "values": {"formation_energy_eV_per_atom": -0.229, "energy_above_hull_meV_per_atom": 59, "cohesive_energy_eV_per_atom": 6.62, "band_gap_eV": 0.0, "states_at_fermi_level_per_eV_per_atom": 0.54, "unenhanced_sommerfeld_coefficient_mJ_per_K2_per_mol_of_atoms": 1.27, "density_g_per_cm3": 10.78, "volume_Å3_per_atom": 18.91, "magnetic_order": "none", "formation_energy_with_spin_orbit_eV_per_atom": -0.231, "band_gap_with_spin_orbit_eV": 0.0, "states_at_fermi_level_with_spin_orbit_per_eV_per_atom": 0.54, "dimensions_of_bonding": 3, "is_polar": false, "nearest_neighbours_Å": {"Nb–Ru": 2.68, "Hf–Nb": 3.09}, "neighbours": {"Hf": "9 Nb (3 at 3.09 and 6 at 3.21 Å), 4 Hf (1 at 3.24 and 3 at 3.36 Å) and 3 Ru at 3.24 Å", "Nb": "2 Ru at 2.68 Å, 4 Nb (2 at 2.75 and 2 at 2.80 Å) and 6 Hf (2 at 3.09 and 4 at 3.21 Å) [icosahedron]", "Ru": "6 Nb at 2.68 Å and 6 Hf at 3.24 Å [icosahedron]"}, "lowest_mixture_of_other_formulas": [{"formula": "Nb", "share_of_atoms": 0.5}, {"formula": "HfRu", "space_group": "Pm-3m", "share_of_atoms": 0.333, "formation_energy_eV_per_atom": -0.864, "structure_is_from": "the Materials Project"}, {"formula": "Hf", "share_of_atoms": 0.167}], "energy_above_that_mixture_meV_per_atom": 59}, "structure": {"cell": {"a": 5.542, "c": 8.531}, "sites": [["Hf", "4f", "1/3", "2/3", 0.0603], ["Nb", "6h", 0.8318, 0.6636, 0.25], ["Ru", "2a", 0, 0, 0]], "relaxed_in": "r²SCAN", "before_relaxation": {"source": "a guess, made by putting other elements into another crystal's structure, and relaxing or resizing it with learned potentials", "space_group": "P6_3/mmc", "cell": {"a": 5.511, "c": 8.593}, "sites": [["Hf", "4f", "1/3", "2/3", 0.0624], ["Nb", "6h", 0.8316, 0.6632, 0.25], ["Ru", "2a", 0, 0, 0]]}}, "notes_on_the_results": {"notes": ["The relaxed crystal is itself among the listed phases, one built by analogy with a form of Hf₂V₃Ru.", "No lower state came from starting with parallel spins."]}, "run_times": {"relaxation_and_ground_state": ["The learned potential PET-MAD, first guess at the structure, which DFT may not use (12 atoms): 12 s on 4 vCPUs (AMD EPYC).", "r²SCAN single point, 5 runs (12 atoms): from 6 s (196 k-points, light settings) to 12 s (486 k-points) on 4 vCPUs (AMD EPYC), summing to 46 s.", "r²SCAN relaxation (12 atoms, 245 k-points, 5 steps): 9 s on 16 vCPUs (Intel Xeon).", "r²SCAN single point with band energies (12 atoms, 245 k-points, bands at 95 k-points): 13 s on 16 vCPUs (Intel Xeon).", "r²SCAN single point with density of states (12 atoms, 108 k-points, 864-point k-mesh for the density of states): 11 s on 4 vCPUs (AMD EPYC).", "r²SCAN+SOC single point with density of states (12 atoms, 108 k-points, 864-point k-mesh for the density of states): 49 s on 16 vCPUs (Intel Xeon).", "Together these used 24 vCPU-minutes."]}}